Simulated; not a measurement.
{"formula": "CsLiPuO3", "space_group": "P2_1/m", "property": "magnetic ground state among collinear orders", "method": {"name": "r²SCAN", "program": "dft", "known_error": "On compounds of Ce, Yb and the actinides in our tests, it told rightly whether a magnet has a net moment or is an antiferromagnet in 29 of 41, and gave moments to 30 of 43 that have no magnetic order."}, "notes": ["The moments are spins alone, and a site's is that within a sphere whose radius is about 0.4 of its atom's shortest bond.", "A label such as O1 counts that element's sites, in the structure's order.", "The values with spin–orbit coupling rest on a further run, with no atom moved and the spins started along c. All the others leave it out. A small change in an actinide's spin doesn't show that the coupling matters little.", "A partly filled 5f shell has several states in r²SCAN, and a calculation can end in one that is up to 0.1 eV per atom above the lowest, with another gap and another ranking of the magnetic orders.", "The moments on plutonium are the spins alone, without the orbital moment, which opposes the spin and is usually as large or larger. The real moments on plutonium, and their order, may be quite different, or they may vanish.", "r²SCAN puts the filled 5f levels of plutonium too high and the empty ones too low, so the real gap may be much wider than r²SCAN's, as it was by 1.5 to 2 eV in our tests of three dioxides."], "caution": "Some of these results are doubtful; see the notes after them.", "values": {"magnetic_order": "ferromagnetic", "kind_of_order_is_decided_in_this_method": false, "net_moment_μB_per_formula_unit": 4.0, "magnetisation_T": 0.43, "site_moments_μB": {"Pu": 3.49, "O1": -0.04, "O2": -0.06, "O3": -0.05}, "with_spin_orbit": {"sizes_of_spin_moments_μB": {"Pu": 3.33}, "net_spin_moment_μB_per_formula_unit": 3.86}, "without_it_on_the_same_k_points": {"sizes_of_spin_moments_μB": {"Pu": 3.49}, "net_spin_moment_μB_per_formula_unit": 4.0}, "list_of_orders": [{"order": "parallel spins", "energy_meV_per_magnetic_atom": 0}, {"order": "spins opposed in none of the Pu–Pu pairs at 3.57 Å, none at 6.32 Å and all at 6.65 Å", "energy_meV_per_magnetic_atom": 0.0}, {"order": "spins opposed in none of the Pu–Pu pairs at 3.57 Å, all at 6.32 Å and all at 6.65 Å", "energy_meV_per_magnetic_atom": 0.4}, {"order": "spins opposed in none of the Pu–Pu pairs at 3.57 Å, all at 6.32 Å and none at 6.65 Å", "energy_meV_per_magnetic_atom": 0.4}, {"order": "spins opposed in all of the Pu–Pu pairs at 3.57 Å, none at 6.32 Å and none at 6.65 Å", "energy_meV_per_magnetic_atom": 18.2}]}, "structure": {"cell": {"a": 7.953, "b": 3.598, "c": 8.071, "beta": 110.7}, "sites": [["Cs", "2e", 0.2182, 0.25, 0.2638], ["Li", "2e", 0.0711, 0.25, 0.5954], ["Pu", "2e", 0.6814, 0.25, 0.1553], ["O", "2e", 0.153, 0.25, 0.8537], ["O", "2e", 0.5137, 0.25, 0.8622], ["O", "2e", 0.8303, 0.25, 0.4309]], "relaxed_in": "r²SCAN", "starting_structure": "a calculated one from the Alexandria database"}, "ground_state": {"method": "r²SCAN", "program": "dft", "energy_above_hull_meV_per_atom": 0}, "notes_on_the_results": {"notes": ["By their coarse meshes of k-points, the list's energies can be several meV off.", "The magnetic order is undecided, since the lowest states are too close to rank with confidence. One of them has opposed spins and no net moment, and the values are for another.", "This is the lowest state found from ten collinear starts. The list's distances and energies, per Pu, are from rougher runs with fewer k-points, on the structure relaxed from parallel spins. With the full k-points, and relaxed only where that promised a gain, the best other state lies 0.1 meV per Pu higher. The list leaves out further states, from +4.5 up."]}}